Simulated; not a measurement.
{"step": "Sc(CH3CH(CH2)CH3)Cp2* + H* → ScCp2* + CH3CH(CH3)CH3*", "abbreviations": {"CH3CH(CH2)CH3": "isobutyl, C4H9", "Cp": "cyclopentadienyl, C5H5"}, "face": "Al₃Sc(111)", "about": "Part of a network of reactions for the thermal atomic layer deposition of Al3Sc on itself. The slab was cut from the crystal at rev-vdW-DF2's lattice (a = 4.094 Å), and is 7.3 Å thick, with its lowest 50% of atoms held and Al and Sc outermost. In rev-vdW-DF2 it had the lowest surface energy of 9 endings of 5 low-index faces that aren't polar, each in its smallest cell, at chemical potentials midway between those of the film's equilibria with its two neighbouring solids. In rev-vdW-DF2's tests of this slab with Cl, CO and an adatom, a finer k-mesh than the energies' moved an energy of adsorption by up to 0.03 eV (2.3%), a wider cell (where the site was the same) by 0.04 eV (2.8%), and more held layers by 0.11 eV (7.6%), where the percentages are of those energies' mean size.", "method": "Plane-wave PAW DFT in our DFT code. rev-vdW-DF2 made the structures and vibrations, from starts that learned potentials proposed, and r²SCAN+rVV10, optB88-vdW and RPBE are single points on those structures. optB88-vdW is close kin to rev-vdW-DF2, so their agreement shows little, and RPBE has no dispersion, so it binds large fragments too weakly. A star marks what is adsorbed. Each fragment is alone in its cell on a clean face, where a film that grows is crowded and rough. Energies are electronic, with no zero-point energy unless they say so. The slab is Al84Sc28, with its lowest 56 atoms held, in a cell of 2.03 nm² by 27.5 Å, with a dipole correction. Its k-mesh is 2×2 shifted for structures and 2×2 shifted for energies, which are extrapolated from a Gaussian smearing of 0.2 eV. Each energy had a search for lower electronic states. rev-vdW-DF2's also tested for a magnet, and the other methods have spin only where it found one. Wavenumbers are with the slab held still, so by the reduced mass the stretch of a bond to one of its atoms is too low, by up to about half where that atom is much the lighter. Reactants and products are each at their lowest found, and apart, from runs that aren't among those timed here. Atoms count as bonded within 1.22 times the sum of their covalent radii plus 0.1 Å, and hollows of different stacking aren't told apart.", "search": "The learned potential PET-MAD began 18 scans and 40 guesses with the bonds half made, and refined the lowest, which it also tried at 24 other places. Another learned potential climbed from 32 copies of the lowest tops. DFT tried 4 of the lowest paths, and a lower one may exist. Moves between sites and conformers are taken to be faster than the step. One calculator jumped between all these structures, which is the likely cause of any warning on its trajectory's energy.", "known_errors": ["Against 15 barriers of small molecules on Ru, Rh, Ir and NiAl, derived from measurements (three are those of functionals that match molecular beams, one of them RPBE), the mean absolute error was 0.41 eV (46% of the mean size) in rev-vdW-DF2, 0.50 (55%) in r²SCAN+rVV10, 0.35 (39%) in optB88-vdW and 0.16 (18%) in RPBE. On average rev-vdW-DF2 put the 7 from the gas 0.56 eV (77%) too low, the 5 splittings on the surface 0.29 eV (31%) too low and the 3 recombinations 0.28 eV (22%) too high. In rev-vdW-DF2, 29 differences between them of over 0.2 eV (0.87 on average) were 58% off, and 86% had the right sign. So rev-vdW-DF2 missed our pass mark (0.2 eV and 25%, with differences under 50% off and 85% right in sign). RPBE met it. Trends between faces are barely tested. No measured case had a halogen, a precursor or a large ligand, or was on Mo or a silicide.", "In all 26 whole reactions that were checked against tabulated enthalpies (of metal halides, carbonyls and RuO₄), all four methods put the way from the gaseous precursor to the film too far uphill, by a mean 1.6 to 1.9 eV a molecule (47% to 57% of the mean size). Their spread doesn't show this error, and how it's shared among the steps is unknown.", "A random 162 steps were searched again on PET-MAD alone, about three times as hard and from another seed. In rev-vdW-DF2 its top was over 0.1 eV lower (about 14% of a typical barrier) in 24, and that much higher in 11. Only 10 of the lower ones were converged saddles that lead to the products, and those were at most 0.5 eV lower.", "As a test of the program alone, VASP made r²SCAN+rVV10 single points on the same structures for 1099 steps of smaller fragments without spin. Its barriers differed from our DFT code's by a mean 0.004 eV (0.6% of their mean size), and by at most 0.03."], "outcome": "The top is a saddle that was converged on DFT's forces, with a negative curvature along its mode. DFT relaxations from its two sides gave the structures before and after it. Those could stop at 0.05 eV/Å, so either may be a shelf and no true minimum.", "top_above_the_reactants_eV": {"rev-vdW-DF2": 0.98, "r²SCAN+rVV10": 1.11, "optB88-vdW": 0.93, "RPBE": 0.85, "range": "0.26 eV, 27% of their mean size (0.18 eV without RPBE)"}, "reaction_energy_eV": {"rev-vdW-DF2": -0.81, "r²SCAN+rVV10": -0.76, "optB88-vdW": -0.74, "RPBE": -1.13, "range": "0.39 eV, 45% of their mean size (0.07 eV without RPBE)", "signs": "agree"}, "rates": {"about": "By transition-state theory, at kT/h over the highest in free energy of the top and the two sides, with no tunnelling, diffusion or count of equivalent paths. Where two fragments meet, a constant is per site, and is to be multiplied by both coverages. The adsorbate's atoms vibrate harmonically on a rigid slab, with imaginary modes and those under 50 cm⁻¹ raised to that, which understates the entropy of what is loosely bound.", "°C": [200, 300, 400], "forward": {"rev-vdW-DF2_zero_point_change_to_the_top_eV": -0.06, "rev-vdW-DF2_prefactor_over_the_top_at_300_°C_per_s": "1.3e+13", "log10_rate_constant_per_s": {"rev-vdW-DF2": [3.2, 5.0, 6.3], "r²SCAN+rVV10": [1.8, 3.9, 5.3], "optB88-vdW": [3.8, 5.5, 6.7], "RPBE": [4.6, 6.2, 7.2], "range": [2.8, 2.3, 1.9], "range_without_RPBE": [2.0, 1.6, 1.4]}}, "backward": {"rev-vdW-DF2_zero_point_change_to_the_top_eV": -0.16, "rev-vdW-DF2_prefactor_over_the_top_at_300_°C_per_s": "1.8e+11", "log10_rate_constant_per_s": {"rev-vdW-DF2": [-6.0, -3.0, -0.9], "r²SCAN+rVV10": [-6.9, -3.7, -1.5], "optB88-vdW": [-4.8, -2.0, 0.0], "RPBE": [-8.1, -4.7, -2.3], "range": [3.3, 2.7, 2.3], "range_without_RPBE": [2.1, 1.7, 1.5]}}}, "in_rev-vdW-DF2": {"apart": {"Sc(CH3CH(CH2)CH3)Cp2*": "Sc to 1 Al and 1 Sc; C to 1 Al; H to 1 Sc (×2); C to 1 Sc", "H*": "H to 2 Al and 1 Sc", "ScCp2*": "Sc to 3 Al and 1 Sc; C to 1 Sc (×5)", "CH3CH(CH3)CH3*": "no bond to the slab"}, "along_the_path": {"before": {"eV_against_the_top_on_the_structures_mesh": -0.79, "parting_Sc1–C2_Å": 2.64, "forming_C2–H35_Å": 2.81, "bonded": "Sc to 1 Al; C to 1 Al; H to 1 Sc; H to 2 Al and 1 Sc"}, "top": {"eV_against_the_top_on_the_structures_mesh": 0.0, "parting_Sc1–C2_Å": 2.4, "forming_C2–H35_Å": 1.94, "bonded": "Sc to 1 Al; H to 1 Sc; H to 1 Al"}, "after": {"eV_against_the_top_on_the_structures_mesh": -1.57, "parting_Sc1–C2_Å": 4.77, "forming_C2–H35_Å": 1.1, "bonded": "Sc to 1 Al and 1 Sc; C to 1 Sc; H to 1 Sc"}}, "at_the_top": {"bonds_to_the_slab_Å": {"Sc1–Al(s)": [3.39], "H24–Sc(s)": [2.2], "H35–Al(s)": [1.77]}, "own_bonds_Å": {"Sc1–C2": 2.4, "C2–C5": 1.52, "C5–C7": 1.54, "C5–C11": 1.53, "Sc1–C15": 2.54, "Sc1–C17": 2.51, "C15–C17": 1.41, "Sc1–C19": 2.51, "C17–C19": 1.42, "Sc1–C21": 2.52, "C19–C21": 1.41, "Sc1–C23": 2.54, "C15–C23": 1.42, "C21–C23": 1.42, "Sc1–C25": 2.52, "Sc1–C27": 2.51, "C25–C27": 1.41, "Sc1–C29": 2.5, "C27–C29": 1.42, "Sc1–C31": 2.52, "C29–C31": 1.42, "Sc1–C33": 2.52, "C25–C33": 1.42, "C31–C33": 1.42, "Sc1–H35": 2.06}, "bader_charge_e": -0.65, "bader_charges_e": {"Sc1": 1.67, "C2": -0.3, "C5": 0.08, "C7": 0.02, "C11": 0.02, "C15": -0.13, "C17": -0.14, "C19": -0.13, "C21": -0.14, "C23": -0.23, "C25": -0.18, "C27": -0.14, "C29": -0.15, "C31": -0.13, "C33": -0.16}, "work_function_eV": {"clean": 4.43, "with_it": 4.12}, "d_band_centre_of_the_bonded_atoms_when_clean_eV": 1.96, "largest_move_of_a_slab_atom_Å": 0.21, "wavenumbers_cm-1": "247i 36 41 42 60 70 80 91 93 102 115 144 162 172 195 218 228 237 250 256 298 304 316 357 397 417 465 596 598 600 605 632 744 746 757 765 776 789 803 819 821 828 831 834 859 873 877 886 891 922 925 941 944 1004 1006 1015 1018 1035 1051 1054 1059 1102 1121 1129 1131 1147 1156 1211 1223 1247 1267 1340 1349 1356 1360 1362 1365 1379 1417 1423 1424 1427 1430 1430 1444 1451 2589 2857 2904 2911 2929 2975 2983 2985 2991 3031 3060 3106 3117 3127 3131 3132 3143 3153 3167", "structure_Å": "Sc1 0.00 0.00 3.37; C2 2.39 -0.12 3.59; H3 2.19 -0.23 4.68; H4 2.69 0.92 3.40; C5 3.51 -1.05 3.16; H6 3.48 -1.05 2.03; C7 4.89 -0.48 3.52; H8 5.70 -1.12 3.13; H9 5.00 -0.42 4.61; H10 5.02 0.54 3.11; C11 3.40 -2.49 3.64; H12 2.47 -2.98 3.29; H13 3.42 -2.53 4.74; H14 4.25 -3.09 3.27; C15 0.52 2.49 3.42; H16 1.43 2.87 2.94; C17 0.39 2.06 4.76; H18 1.19 2.02 5.50; C19 -0.96 1.68 4.97; H20 -1.38 1.32 5.90; C21 -1.67 1.86 3.75; H22 -2.73 1.68 3.58; C23 -0.75 2.36 2.79; H24 -1.05 2.90 1.89; C25 -1.53 -1.99 3.19; H26 -2.17 -2.13 2.31; C27 -1.91 -1.30 4.36; H28 -2.86 -0.80 4.52; C29 -0.83 -1.39 5.28; H30 -0.81 -0.98 6.28; C31 0.20 -2.15 4.67; H32 1.15 -2.41 5.14; C33 -0.22 -2.51 3.37; H34 0.33 -3.12 2.66; H35 1.43 -0.28 1.91; Al(s) 1.18 0.07 0.20; Sc(s) -0.96 1.99 -0.11"}}, "notes": ["Whatever has over nine atoms other than H is in a wider cell than the rest. Each energy is taken against its own cell's clean slab."], "doubts": ["Some of these results are doubtful; see the notes after them."], "notes_on_the_results": {"doubts": ["Sc(CH3CH(CH2)CH3)Cp2* has a pose 0.32 eV lower in rev-vdW-DF2 that counts as broken, though its Sc–C distance is only 3.04 Å, so its energy depends on where a bond is taken to end."]}, "run_times": ["a search for a fragment's poses with the learned potential PET-MAD (146 atoms): 1,553 s on 16 vCPUs (Intel Xeon).", "a search for a step's saddles with the learned potential PET-MAD (147 atoms): 3,345 s on 16 vCPUs (Intel Xeon).", "rev-vdW-DF2 search for a saddle and its ends in our DFT code, with the learned potential PET-MAD choosing the steps, 2 runs (147 atoms): 1,345 to 2,448 s each on 16 vCPUs (AMD EPYC, Intel Xeon).", "rev-vdW-DF2 relaxation of a slab in our DFT code (112 atoms): 53 s on 16 vCPUs (AMD EPYC).", "rev-vdW-DF2 single point on a slab in our DFT code, with a search for lower electronic states, 3 runs (112 to 147 atoms): 47 to 434 s each on 16 vCPUs (AMD EPYC, Intel Xeon).", "r²SCAN+rVV10 single point on a slab in our DFT code, with a search for lower electronic states, 2 runs (112 to 147 atoms): 153 to 291 s each on 16 vCPUs (AMD EPYC, Intel Xeon).", "optB88-vdW single point on a slab in our DFT code, with a search for lower electronic states, 2 runs (112 to 147 atoms): 37 to 163 s each on 16 vCPUs (AMD EPYC, Intel Xeon).", "RPBE single point on a slab in our DFT code, with a search for lower electronic states, 2 runs (112 to 147 atoms): 37 to 58 s each on 16 vCPUs (AMD EPYC).", "searches for saddles and their ends with a learned potential, and not DFT (147 atoms): 36 s on one shared H100.", "rev-vdW-DF2 force constants of an adsorbate by finite differences in our DFT code, 6 runs (147 atoms): 807 to 3,369 s each on 16 vCPUs (AMD EPYC, Intel Xeon)."]}